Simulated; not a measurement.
{"formula": "BaBiAlO4", "space_group": "P2_1/m", "property": "lattice thermal conductivity", "of": {"temperature_K": 600}, "method": {"name": "the phonons' Boltzmann equation with three-phonon, four-phonon and isotope scattering, and wave-like tunnelling between branches, on forces from r²SCAN", "program": "The DFT code, phono3py 4.13 and FourPhonon 1.3, with our own scripts for the force constants", "known_error": "In our tests near 300 K, some in PBEsol, crystals that were too anharmonic for this method or had imaginary modes came out at 0.3 to 4 times the measured value."}, "notes": ["The crystal is taken as perfectly ordered, and any mixing of its elements on one kind of site, as in a solid solution, would usually lower the conductivity, and greatly if their masses differ widely.", "Wavevectors q are in the reciprocal axes of the conventional cell.", "The vibrations are calculated without spin–orbit coupling, which can shift them with such heavy atoms.", "The remaining notes are on the crystal's structure and ground state.", "With spin–orbit coupling a gap in r²SCAN is usually too narrow, so it needn't be nearer the real one than the gap without."], "caution": "Some of these results are doubtful; see the notes after them.", "structure": {"cell": {"a": 6.284, "b": 5.793, "c": 7.434, "beta": 114.85}, "sites": [["Ba", "2e", 0.2033, 0.25, 0.4664], ["Bi", "2e", 0.3012, 0.25, 0.0318], ["Al", "2e", 0.7785, 0.25, 0.799], ["O", "2e", 0.952, 0.25, 0.6673], ["O", "2e", 0.9771, 0.25, 0.0538], ["O", "4f", 0.4129, 0.5097, 0.2548]], "relaxed_in": "r²SCAN", "starting_structure": "a calculated one from the Alexandria database"}, "values": {"conductivity_W_per_m_K": null}, "ground_state": {"method": "r²SCAN", "program": "dft", "energy_above_hull_meV_per_atom": 86, "magnetic_order": "none"}, "notes_on_the_results": {"notes": ["The conductivity isn't settled, since at 600 K the calculated widths of its phonons are on average 15.0% of their frequencies, and we trust this perturbation theory only up to 8%. Without four-phonon scattering, whose calculated rates are unsure once they are so high, the mean width would be 6.3%. The fitted force constants give no imaginary phonon.", "The solution itself came to 0.74 W/(m K), as a mean over directions. That and the figures below may be far off, and count as no values. In our tests, crystals that were too anharmonic mostly came out at 0.4 to 0.9 times their measured conductivities, but CuI at 4 times. The force constants were fitted to the forces in 100 randomly displaced supercells, with Born charges found by perturbation theory with r²SCAN.", "By direction, the solution came to 0.59 W/(m K) along a, 0.94 along b and 0.68 along c.", "The heat capacity is 2.20 MJ/(m³ K). In displacements as large as classical thermal motion's, the cubic forces are 23% of the harmonic ones. The strongest bonds set that figure, which says little of a loosely held atom. Over all the modes, most of which carry little heat, the phonons' widths are on average 15.0% of their frequencies, and would be 6.3% without four-phonon scattering. Four-phonon collisions make 36% of the scattering of those that carry the heat.", "Half of the heat is carried by phonons below 42 cm⁻¹, and nine tenths below 521, in a spectrum that reaches 821 and whose widest gap runs from 568 to 675. Half is carried by free paths of over 1.1 nm, in modes that hold 1.9% of the heat capacity. Half is carried by phonons that are faster than 1.7 km/s, and half by those that live longer than 0.80 ps. These medians follow whichever modes still carry the heat, so more scattering can raise them.", "By frequency, in steps of 100 cm⁻¹ from zero, the shares of the heat are 61, 7, 10, 7, 3, 7 and 1%, with 5% above 700. By branch, counted from the lowest at each wavevector, the first 6 carry 17, 23, 13, 1, 2 and 1%, and the other 36 together 43%.", "These are the 8 modes with the largest shares of the heat on this mesh of 567 wavevectors, each with its number of equivalent wavevectors, its frequency, speed and lifetime, and their joint share: branch 3 at q = (1/9, 0, 0), ×2, 20 cm⁻¹, 3.3 km/s, 11 ps, 3.2%; branch 1 at q = (1/9, 0, −1/7), ×2, 10 cm⁻¹, 1.6 km/s, 44 ps, 3.2%; branch 2 at q = (1/9, 0, 0), ×2, 11 cm⁻¹, 2.0 km/s, 27 ps, 3.0%; branch 2 at q = (0, 0, 1/7), ×2, 13 cm⁻¹, 1.9 km/s, 20 ps, 2.0%; branch 3 at q = (1/9, 0, −1/7), ×2, 24 cm⁻¹, 3.2 km/s, 6.8 ps, 2.0%; branch 3 at q = (0, 0, 1/7), ×2, 26 cm⁻¹, 3.5 km/s, 5.6 ps, 2.0%; branch 1 at q = (1/9, 0, 0), ×2, 11 cm⁻¹, 1.7 km/s, 22 ps, 1.7%; branch 2 at q = (1/9, 0, −1/7), ×2, 14 cm⁻¹, 1.9 km/s, 14 ps, 1.5%. The modes nearest Γ also stand for the longer waves that the mesh misses, so their shares, and those of the lowest frequencies, depend on the mesh. The four-phonon rates are sampled at random, so the lifetime and share of a mode that is scattered mostly that way can be far off.", "It would be 46% higher without four-phonon scattering, the same with one isotope of each element, and the same by relaxation times, which treat every collision as resisting the flow. Tunnelling between modes gives 48% of it, or 0.36 W/(m K), which is left out of the shares of the heat above. Our own correction for the longest sound waves, which phono3py's mesh samples poorly, gives 7% of the conductivity. In grains of 100 nm, whose walls scatter every phonon, it is 0.70 W/(m K), or 95% as much. That includes 0.36 W/(m K) of tunnelling, which was calculated again with the walls' scattering added to the modes' widths. Of the heat in those grains, tunnelling aside, half is carried below 59 cm⁻¹ and nine tenths below 531, and the lowest three branches carry 48%. With tunnelling, the conductivity within such a grain is 0.55 W/(m K) along a, 0.93 along b and 0.62 along c. Tunnelling isn't calculated again for the mean values without four-phonon scattering and with one isotope of each element, but is held at 0.36 W/(m K).", "By the fitted force constants, the lowest optical mode at Γ is 47 cm⁻¹, moving the atoms mostly along b, with 77% of its kinetic energy on Bi and 15% on O; and the lowest mode of the waves that double the cell, at q = (0, 0, 1/2), is 24 cm⁻¹, moving the atoms mostly along b, with 72% of its kinetic energy on Bi and 17% on O. Under 40 cm⁻¹ the fit can be off by tens of cm⁻¹, and can hide a weak instability. A mode can be low because its atoms are heavy, so these shares needn't show which atom is held most loosely.", "At 600 K its phonons are strongly damped. Heat then also shifts their frequencies, which is left out, and can change the value by a third or more.", "A separate calculation of its harmonic spectrum, by frozen waves, found no imaginary mode at its own wavevectors.", "The remaining notes are on the crystal's structure and ground state.", "Without spin–orbit coupling, a wide gap in r²SCAN of an oxide of Bi is typically within about 10% of the measured edge of absorption."]}, "run_times": {"this_property": ["Drawing of randomly displaced supercells: 3 s on 4 vCPUs (Intel Xeon).", "r²SCAN single point, 66 runs: from 5 s (56 atoms, 6 k-points) to 17 s (70 atoms, 2×2×2 k-mesh) on 16 vCPUs, summing to 12 min.", "r²SCAN single point, 38 runs: from 16 s (42 atoms, 4 k-points) to 26 s (42 atoms, 2×2×2 k-mesh) on 4 vCPUs (AMD EPYC), summing to 14 min.", "r²SCAN DFPT permittivity and Born charges with their ground state (14 atoms, 36 k-points, further k-points of its own for the field's response): 15 s on 16 vCPUs (AMD EPYC).", "phono3py and FourPhonon, phonon Boltzmann transport with three-phonon scattering and randomly sampled four-phonon processes, after a fit of force constants to given forces (14 atoms, 567 three-phonon q-points): 7.7 min on 16 vCPUs (AMD EPYC).", "Together these used 6.2 vCPU-hours."]}}